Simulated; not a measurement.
{"formula": "Ni2MnS6", "space_group": "C2/m", "property": "relaxed structure and formation energy", "method": {"name": "r²SCAN+rVV10", "program": "dft", "known_error": "On layered crystals in our tests, it missed measured formation enthalpies by 0.08 eV per atom and volumes by 1.9% on average. Its competing phases and elements may have used any of our builds. Put on one zero, their energies agreed within 0.13 meV per atom in nine of ten, but about one magnetic run in fifty ended in another state."}, "notes": ["A learned potential took the relaxation's first steps, and DFT finished it. No distortion of lower symmetry was looked for, except any that an order of spins or orbitals brings, so the crystal may be unstable against one.", "The hull is built from a list of measured and predicted phases of these elements, in the same method. Most of those were relaxed by a learned potential and then loosely by DFT, which in a few left the potential's cell as it was.", "In our tests the cohesive energies of 22 transition metals missed by 0.4 eV per atom on average, and a compound carries its elements' errors in proportion.", "A label such as S1 counts that element's sites, in the structure's order.", "Our list of phases has no other structure of this formula, so none was compared.", "Its gap is called direct or indirect in the zone of the magnetic cell, which is 4 times as large as the crystal's primitive cell and folds its bands.", "r²SCAN+rVV10 can choose the wrong magnetic order, or give one to a crystal that really has none."], "caution": "Some of these results are doubtful; see the notes after them.", "structure": {"cell": {"a": 11.296, "b": 3.313, "c": 9.464, "beta": 116.48}, "sites": [["Ni", "4i", 0.333, 0, 0.6661], ["Mn", "2a", 0, 0, 0], ["S", "4i", 0.015, 0, 0.2531], ["S", "4i", 0.3164, 0, 0.4218], ["S", "4i", 0.3387, 0, 0.9098]], "relaxed_in": "r²SCAN+rVV10", "before_relaxation": {"source": "a calculated one from the Alexandria database", "space_group": "C2/m", "cell": {"a": 12.338, "b": 3.35, "c": 9.846, "beta": 119.56}, "sites": [["Ni", "4i", 0.3334, 0, 0.6669], ["Mn", "2a", 0, 0, 0], ["S", "4i", 0.0235, 0, 0.2494], ["S", "4i", 0.3072, 0, 0.424], ["S", "4i", 0.3488, 0, 0.9088]]}}, "values": {"formation_energy_eV_per_atom": -0.477, "energy_above_hull_meV_per_atom": 96, "cohesive_energy_eV_per_atom": 4.0, "band_gap_eV": 0.06, "gap_is_direct": false, "least_direct_gap_eV": 0.15, "density_g_per_cm3": 3.82, "volume_Å3_per_atom": 17.61, "magnetic_order": "antiferromagnetic", "kind_of_order_is_decided_in_this_method": true, "net_moment_μB_per_formula_unit": 0.0, "dimensions_of_bonding": 2, "is_polar": false, "nearest_neighbours_Å": {"Ni–S": 2.23, "Mn–S": 2.32}, "neighbours": {"Ni": "6 S at 2.23 to 2.28 Å [NiS₆ octahedron, angles 85 to 95°]", "Mn": "6 S at 2.32 Å [MnS₆ octahedron, angles 86 to 94°]", "S1": "2 Ni at 2.26 Å and 1 Mn at 2.32 Å", "S2": "3 Ni (1 at 2.23 and 2 at 2.24 Å)", "S3": "1 Ni at 2.28 Å and 2 Mn at 2.32 Å"}, "shortest_distances_of_other_pairs_Å": {"Ni–Ni": 3.3, "Ni–Mn": 3.31, "Mn–Mn": 3.31}, "lowest_mixture_of_other_formulas": [{"formula": "NiS2", "space_group": "Pa-3", "share_of_atoms": 0.667, "formation_energy_eV_per_atom": -0.46, "structure_is_from": "the Materials Project"}, {"formula": "MnS2", "space_group": "P-3m1", "share_of_atoms": 0.333, "formation_energy_eV_per_atom": -0.8, "structure_is_by_analogy": true}], "energy_above_that_mixture_meV_per_atom": 96}, "notes_on_the_results": {"notes": ["Through its 6 S, Ni shares edges with 4 Ni and 2 Mn. Through its 6 S, Mn shares edges with 4 Ni and 2 Mn.", "The strongest bonds, judged by their lengths, form layers, and the shortest contact between those is S–S at 3.57 Å.", "The formation energy is relative to ferromagnetic fcc Ni, antiferromagnetic δ-Mn (lower in r²SCAN+rVV10 than its usual form) and orthorhombic S₈.", "In its magnetic order, a distortion shifts atoms by up to 0.01 Å, which is averaged out in the structure that is given.", "Calculated moments can open a gap as narrow as this crystal's in one that is really a metal, as r²SCAN's do in TaSe₂, though a real gap may also be wider."]}, "run_times": {"relaxation_and_ground_state": ["The learned potential PET-OMat, first guess at the structure, which DFT may not use (9 atoms): 15 s on 4 vCPUs (AMD EPYC).", "r²SCAN+rVV10 single point (9 atoms, 54 k-points, spin-polarised): 12 s on 4 vCPUs (AMD EPYC).", "r²SCAN+rVV10 single point, 14 runs (light settings): from 8 s (9 atoms, 288 k-points) to 37 s (36 atoms, 72 k-points, spin-polarised) on 16 vCPUs (AMD EPYC), summing to 3.1 min.", "r²SCAN+rVV10 relaxation, 3 runs (9 atoms, spin-polarised): from 21 s (108 k-points, 8 steps) to 22 s (288 k-points, 6 steps) on 16 vCPUs (AMD EPYC), summing to 64 s.", "r²SCAN+rVV10 single point, 9 runs (spin-polarised, light settings): from 7 s (9 atoms, 288 k-points) to 47 s (36 atoms, 72 k-points) on 16 vCPUs (AMD EPYC), summing to 2.8 min.", "r²SCAN+rVV10 relaxation, 3 runs (spin-polarised): from 39 s (9 atoms, 1,024 k-points, 2 steps) to 4.0 min (36 atoms, 256 k-points, 5 steps) on 16 vCPUs (AMD EPYC), summing to 5.7 min.", "r²SCAN+rVV10 single point with band energies, 3 runs (36 atoms, 256 k-points, spin-polarised): from 3.5 min (bands at 45 k-points) to 5.0 min (bands at 104 k-points) on 16 vCPUs (AMD EPYC), summing to 13 min.", "Together these used 6.9 vCPU-hours."]}}